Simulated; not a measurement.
{"subject": "A step of wet etching: the Si–Ge bond of Si(GeH₃)₃–GeH₃, attacked in water by water, helped by H₃PO₄, with 3 further water molecules", "context": "The cluster is a free molecule that stands for one site of SiGe, with no lattice to hold it. The etchant is met in hot phosphoric acid. Clusters and etchants are crossed systematically, so this needn't be a workable etch, and one step's rate isn't a film's etch rate.", "cluster_smiles": "[GeH3][Si:1]([GeH3])([GeH3])[GeH3:2]", "etchant_smiles": "[OH2:3].OP(O)(O)=O", "numbered_atoms": "1 is the centre, 2 leaves it, and 3 or an atom like it attacks. Protons on N, O, S and halogens are free to move, so the names are of the starting forms.", "total_charge": 0, "method": {"search": "A learned potential (OrbMol-v2), with a correction for the solvent that we fitted to DFT, searched at random for the complexes, intermediates and saddles, with protons passing directly or by way of the other molecules. It kept only paths on which the named etchant breaks the named bond, though a water may bind the centre too, and which leave the cluster's other bonds whole. So an attack by another of the molecules, on another bond or on a capping group may be faster. Most of that search ran on a quicker network that we taught to copy the potential, which then refined the lowest. All structures are closed shells, so no path by way of radicals, or of the solid's own electrons and holes, was searched.", "structures_and_vibrations": "B3LYP-D4 in PySCF, in a C-PCM continuum of water with SMD's radii (but at least 2 Å for metals), then converged the lowest candidates, followed each saddle downhill to both its ends by relaxations in short steps, and gave the vibrations, by differences of its forces. Its basis is def2-SVP on H to F, and def2-TZVP on heavier atoms without the main groups' f functions, with diffuse functions on N, chalcogens and halogens. Every structure, vibration and energy here is from DFT or beyond. ", "energies": "Final energies are single points by PySCF, in the def2-TZVPD basis with density fitting, in SMD's continuum of water at 25 °C, with SMD18's radii for Br and I and at least 2 Å for each metal. Elements past Kr have def2's scalar-relativistic core potentials, and there is no other relativity, no spin–orbit coupling and no counterpoise correction. The second continuum is C-PCM, with 1.2 times the van der Waals radii (1.32 Å for H, and at least 2.4 Å for metals) and no surface tensions. The values in a vacuum are on the same structures. There most ions with two or more negative charges don't bind their last electrons, which only the basis holds in. CCSD(T) is a composite estimate of its basis limit in a vacuum, with ωB97M-V's solvation energy added: Hartree–Fock in quadruple zeta, MP2's correlation extrapolated from triple and quadruple zeta (both by PySCF), and Psi4's DLPNO-CCSD(T) less its local MP2 in triple zeta, with its normal cut-offs, but for a tight one on pairs and looser ones on triples. The bases are jun-cc-pV(n+d)Z for H, B to F and Al to Cl, cc-pwCVnZ for the d block, and aug-cc-pwCVnZ less its highest diffuse shell for the heavier p block, with core potentials from Cu on. The d block's outer cores and the heavier p block's d shells are correlated, and other cores are frozen. On 14 small reactions of ours, the local approximation was 0.014 eV (0.6% of their mean size) from canonical CCSD(T) on average, and at most 0.04 eV (3%), and bound every complex a little too weakly. ωB97M-V was repeated in def2-QZVPPD, as a check of the basis. Psi4 repeated ωB97M-V as a second code, with PCMSolver's IEF-PCM on the same spheres, in the median of five tilings. It began from PySCF's orbitals in a small basis, and took from PySCF SMD's surface tensions and any core potentials' integrals.", "charges_and_bond_orders": "Charges, Wiberg's bond orders (both in intrinsic atomic orbitals) and frontier levels are ωB97M-V's in SMD. Atoms are numbered by their lines in that point's own structure, and angles are in degrees.", "free_energies": "A free energy adds to each method's energy the zero-point and thermal terms of a rigid rotor and harmonic oscillator, with Grimme's free-rotor entropy for soft modes, at 1 mol/L. Each state is the lowest arrangement that was found for it, with no symmetry number or entropy of conformers, so values are for one bond. Changes of conformer and of hydrogen bonds, the moves of protons away from an intermediate's centre or within the reactants' and products' complexes, and a metal's uptake of water are all taken to be fast.", "barriers_and_rates": "The barrier is the largest rise in free energy along the path, from the separate reactants, their complex, or any intermediate that is reached before that rise's top. B3LYP-D4, with estimated thermal terms, judges which minima off the path are so reached. But where such a minimum seemed deep enough to raise the barrier, and its way in lay within about 30 kJ/mol of that top, ωB97M-V at 25 °C settles it for all methods. Every method's barrier is along the path that is lowest by ωB97M-V, which needn't be its own lowest. Rates are Eyring's, with no tunnelling or recrossing. The continuum is that of pure water at 25 °C at every temperature, which is a rough stand-in for a hot or concentrated bath, and its own entropy is counted in the energy. Bringing molecules together costs a gas's entropy here, so a barrier from the separate reactants probably grows too fast with temperature, by roughly 15 kJ/mol in 100 K, and these rates give no reliable activation energy."}, "known_errors": "These calculations missed their check against measurements, in every method. On 31 measured rates of molecules in water, ωB97M-V's barriers are 13 kJ/mol (17%) off on average, which is over a hundredfold in rate. It orders 49 of 53 clearly different pairs of molecules' rates rightly, but its differences are about as far off as the measured ones are large. Against 19 etch rates of Si, Ge and their compounds, each taken as one site's barrier, it's 27 kJ/mol (30%) off, and orders only 16 of 21 clear pairs rightly, so it doesn't predict selectivities. Its 22 activation energies are 30 kJ/mol (51%) too low on average. No molecule tested an oxidation, fluoride's attack on Si, or any bond of Si or Ge but Si–O, and nothing tested HfO₂, ZrO₂, a low-k film or any III–V compound but AlN. For bonds of Ge, ωB97M-V rightly makes SiGe slower than Si in TMAH, but with a barrier 40 kJ/mol (46%) too high. That of Ge in H₂O₂ is 57 (83%) too high, which wrongly makes it slower than Si there, though it really etches far faster. Water's own path also runs in such a bath, so a barrier above water's doesn't mean that this etchant slows the step. In our own tests, three new searches in place of the one, with an earlier and less thorough way of following them up, moved 102 barriers by 4 kJ/mol (6%) on average, 13 of them by over 10, and by at most 26. Converging and vibrating the structures again in a triple-zeta basis on every atom moved 21 smaller cases' barriers by 1.2 kJ/mol (1.4%) on average, and by at most 4. The forces leave out the grid's response. Adding it, on a finer grid, moved 34 structures' free energies by 0.3 kJ/mol on average (0.4% of a typical barrier), and by at most 3.", "separate_reactants": {"about": "The zero of every level is the cluster alone at 1 mol/L, and the etchant together with its waters at 1 mol/L, each in the continuum.", "cluster": {"centre": "Si2", "centre's_charge": -0.01, "centre's_neighbours": [{"atoms": "Si2–Ge5", "group": "GeH₃, which leaves", "length_ang": 2.39, "bond_order": 0.99, "charge": 0.26}, {"atoms": "Si2–Ge1", "group": "GeH₃", "length_ang": 2.391, "bond_order": 0.99, "charge": 0.26, "angle_from_the_leaving_atom": 110}, {"atoms": "Si2–Ge3", "group": "GeH₃", "length_ang": 2.39, "bond_order": 0.99, "charge": 0.26, "angle_from_the_leaving_atom": 110}, {"atoms": "Si2–Ge4", "group": "GeH₃", "length_ang": 2.39, "bond_order": 0.99, "charge": 0.26, "angle_from_the_leaving_atom": 109}], "highest_filled_eV": -9.429, "lowest_empty_eV": 1.187}, "etchant_with_its_waters": {"molecules": "H₃PO₄ + 4 H₂O", "highest_filled_eV": -11.133}}, "mechanism": "direct: no adduct of the new group was found to lie on the path", "lowest_path_found": [{"point": "the reactants' complex", "molecules": "Ge₄SiH₁₂ + H₃PO₄ + 4 H₂O", "free_energy_at_25_C_kJ_per_mol": {"ωB97M-V": 34.8, "PBE0-D3(BJ)": 35.9, "r²SCAN-D4": 38.0, "LC-ωPBE-D3(BJ)": 34.0, "ωB97M-V in C-PCM": 45.4}, "energy_without_thermal_terms_by_ωB97M-V_kJ_per_mol": -28.2, "centre": "Si2", "centre's_charge": -0.01, "centre's_neighbours": [{"atoms": "Si2–Ge5", "group": "GeH₃, which leaves", "length_ang": 2.392, "bond_order": 0.99, "charge": 0.25}, {"atoms": "Si2–Ge1", "group": "GeH₃", "length_ang": 2.393, "bond_order": 0.99, "charge": 0.26, "angle_from_the_leaving_atom": 108}, {"atoms": "Si2–Ge3", "group": "GeH₃", "length_ang": 2.393, "bond_order": 0.99, "charge": 0.25, "angle_from_the_leaving_atom": 108}, {"atoms": "Si2–Ge4", "group": "GeH₃", "length_ang": 2.397, "bond_order": 0.98, "charge": 0.26, "angle_from_the_leaving_atom": 108}]}, {"point": "held point 1", "what": "No lower saddle was found for this part, in which Si2–O14 forms, Si2–Ge5 breaks and H36 moves from O14 to O10. In its place this is the structure relaxed with Si2–Ge5 held apart, from which DFT falls to the bonded side when it's let go.", "force_left_on_that_bond_eV_per_ang": 0.08, "free_energy_at_25_C_kJ_per_mol": {"ωB97M-V": 139.2, "PBE0-D3(BJ)": 147.7, "r²SCAN-D4": 144.2, "LC-ωPBE-D3(BJ)": 154.7, "ωB97M-V in C-PCM": 146.6}, "energy_without_thermal_terms_by_ωB97M-V_kJ_per_mol": 84.9, "centre": "Si2", "centre's_charge": 0.57, "centre's_neighbours": [{"atoms": "Si2–Ge5", "group": "GeH₃, which leaves", "length_ang": 3.907, "bond_order": 0.04, "charge": -0.4}, {"atoms": "Si2–Ge1", "group": "GeH₃", "length_ang": 2.403, "bond_order": 0.96, "charge": 0.21, "angle_from_the_leaving_atom": 75}, {"atoms": "Si2–Ge3", "group": "GeH₃", "length_ang": 2.401, "bond_order": 0.95, "charge": 0.21, "angle_from_the_leaving_atom": 75}, {"atoms": "Si2–Ge4", "group": "GeH₃", "length_ang": 2.397, "bond_order": 0.97, "charge": 0.23, "angle_from_the_leaving_atom": 74}, {"atoms": "Si2–O14", "group": "OH", "length_ang": 1.715, "bond_order": 0.68, "charge": -0.84, "hydrogen_bonds_accepted": 1, "angle_from_the_leaving_atom": 176}]}, {"point": "intermediate 1", "what": "an intermediate with the bond broken and a new group on the centre", "molecules": "Ge₃SiH₁₀O + H₃PO₄ + GeH₃⁻ + H₃O⁺ + 2 H₂O", "free_energy_at_25_C_kJ_per_mol": {"ωB97M-V": 130.2, "PBE0-D3(BJ)": 124.4, "r²SCAN-D4": 120.5, "LC-ωPBE-D3(BJ)": 141.2, "ωB97M-V in C-PCM": 145.6}, "energy_without_thermal_terms_by_ωB97M-V_kJ_per_mol": 78.4, "centre": "Si2", "centre's_charge": 0.58, "centre's_neighbours": [{"atoms": "Si2–Ge5", "group": "GeH₃, which leaves", "length_ang": 4.366, "bond_order": 0, "charge": -0.32}, {"atoms": "Si2–Ge1", "group": "GeH₃", "length_ang": 2.396, "bond_order": 0.96, "charge": 0.22, "angle_from_the_leaving_atom": 76}, {"atoms": "Si2–Ge3", "group": "GeH₃", "length_ang": 2.399, "bond_order": 0.95, "charge": 0.21, "angle_from_the_leaving_atom": 98}, {"atoms": "Si2–Ge4", "group": "GeH₃", "length_ang": 2.389, "bond_order": 0.97, "charge": 0.23, "angle_from_the_leaving_atom": 143}, {"atoms": "Si2–O6", "group": "OH", "length_ang": 1.699, "bond_order": 0.69, "charge": -0.82, "hydrogen_bonds_accepted": 2, "angle_from_the_leaving_atom": 42}], "imaginary_modes_counted_as_real_per_cm": ["6i"]}, {"point": "saddle 1", "what": "Between the two ends of its descents, H30 moves from O9 to O13 and H34 moves from O13 to Ge5.", "unstable_mode_per_cm": "809i", "that_mode_mostly_changes": ["O9–H30", "O13–H30", "Ge5–H34", "O13–H34"], "free_energy_at_25_C_kJ_per_mol": {"ωB97M-V": 133.6, "PBE0-D3(BJ)": 124.3, "r²SCAN-D4": 116.8, "LC-ωPBE-D3(BJ)": 140.8, "ωB97M-V in C-PCM": 149.5}, "energy_without_thermal_terms_by_ωB97M-V_kJ_per_mol": 94.3, "centre": "Si2", "centre's_charge": 0.57, "centre's_neighbours": [{"atoms": "Si2–Ge5", "group": "GeH₃, which leaves", "length_ang": 4.234, "bond_order": 0, "charge": -0.18}, {"atoms": "Si2–Ge1", "group": "GeH₃", "length_ang": 2.396, "bond_order": 0.96, "charge": 0.21, "angle_from_the_leaving_atom": 118}, {"atoms": "Si2–Ge3", "group": "GeH₃", "length_ang": 2.396, "bond_order": 0.97, "charge": 0.22, "angle_from_the_leaving_atom": 70}, {"atoms": "Si2–Ge4", "group": "GeH₃", "length_ang": 2.394, "bond_order": 0.96, "charge": 0.22, "angle_from_the_leaving_atom": 128}, {"atoms": "Si2–O13", "group": "OH₂", "length_ang": 1.695, "bond_order": 0.69, "charge": -0.8, "hydrogen_bonds_accepted": 0, "angle_from_the_leaving_atom": 38}], "other_changing_bonds": [{"atoms": "Ge5–H34", "length_ang": 1.958, "bond_order": 0.41}, {"atoms": "O9–H30", "length_ang": 1.253, "bond_order": 0.37}, {"atoms": "O13–H30", "length_ang": 1.154, "bond_order": 0.46}, {"atoms": "O13–H34", "length_ang": 1.133, "bond_order": 0.49}]}, {"point": "the products' complex", "molecules": "Ge₃SiH₁₀O + H₃PO₄ + GeH₄ + 3 H₂O", "free_energy_at_25_C_kJ_per_mol": {"ωB97M-V": -0.2, "PBE0-D3(BJ)": 15.8, "r²SCAN-D4": 5.1, "LC-ωPBE-D3(BJ)": 4.6, "ωB97M-V in C-PCM": 5.0}, "energy_without_thermal_terms_by_ωB97M-V_kJ_per_mol": -45.3, "centre": "Si2", "centre's_charge": 0.61, "centre's_neighbours": [{"atoms": "Si2–Ge5", "group": "GeH₄, which leaves", "length_ang": 7.008, "bond_order": 0, "charge": 0.38}, {"atoms": "Si2–Ge1", "group": "GeH₃", "length_ang": 2.398, "bond_order": 0.95, "charge": 0.19}, {"atoms": "Si2–Ge3", "group": "GeH₃", "length_ang": 2.398, "bond_order": 0.95, "charge": 0.21}, {"atoms": "Si2–Ge4", "group": "GeH₃", "length_ang": 2.393, "bond_order": 0.97, "charge": 0.22}, {"atoms": "Si2–O13", "group": "OH", "length_ang": 1.681, "bond_order": 0.73, "charge": -0.86, "hydrogen_bonds_accepted": 1}]}], "barrier": {"at_25_C_kJ_per_mol": {"ωB97M-V": 139.2, "PBE0-D3(BJ)": 147.7, "r²SCAN-D4": 144.2, "LC-ωPBE-D3(BJ)": 154.7, "ωB97M-V in C-PCM": 149.5}, "range_over_the_methods_kJ_per_mol": 15.5, "that_range_as_percent_of_ωB97M-V's_barrier": 11, "by_ωB97M-V_it_runs": "from the separate reactants to held point 1", "its_parts_by_ωB97M-V_kJ_per_mol": {"energy_in_a_vacuum": 139.6, "the_continuum": -54.7, "zero_point_energy": -3.4, "thermal_enthalpy": 0.4, "minus_T_times_entropy": 57.3}, "the_same_rise_by_the_structures'_B3LYP-D4_kJ_per_mol": 153.5, "the_same_rise_in_repeats_kJ_per_mol": {"ωB97M-V/def2-QZVPPD": 141.1, "ωB97M-V by Psi4": 139.5}}, "rates": [{"celsius": 25, "barrier_by_ωB97M-V_kJ_per_mol": 139.2, "log10_of_the_rate_per_second_with_1_mol_per_L_of_etchant": {"ωB97M-V": -11.6, "PBE0-D3(BJ)": -13.1, "r²SCAN-D4": -12.5, "LC-ωPBE-D3(BJ)": -14.3, "ωB97M-V in C-PCM": -13.4}, "log10_of_the_dilute_rate_constant_from_the_separate_reactants_by_ωB97M-V_L_per_mol_s": -11.6}, {"celsius": 80, "barrier_by_ωB97M-V_kJ_per_mol": 150.1, "log10_of_the_rate_per_second_with_1_mol_per_L_of_etchant": {"ωB97M-V": -9.3, "PBE0-D3(BJ)": -10.6, "r²SCAN-D4": -10.1, "LC-ωPBE-D3(BJ)": -11.6, "ωB97M-V in C-PCM": -10.9}}, {"celsius": 160, "barrier_by_ωB97M-V_kJ_per_mol": 165.9, "log10_of_the_rate_per_second_with_1_mol_per_L_of_etchant": {"ωB97M-V": -7.1, "PBE0-D3(BJ)": -8.1, "r²SCAN-D4": -7.7, "LC-ωPBE-D3(BJ)": -8.9, "ωB97M-V in C-PCM": -8.4}}], "net_reaction": {"about": "That bond's reaction with the neutral reagent, between separate molecules in the continuum with no explicit water, each at 1 mol/L but for water, which is pure. Against eight measured equilibria, ωB97M-V's net reactions are 28 kJ/mol (109%) too favourable for the four in which HF replaces a borate's OH, and 6 (47%) off on average for the rest.", "smiles": "O + [GeH3][Si]([GeH3])([GeH3])[GeH3] >> O[Si]([GeH3])([GeH3])[GeH3] + [GeH4]", "free_energy_at_25_C_kJ_per_mol": {"ωB97M-V": -40.4, "PBE0-D3(BJ)": -23.0, "r²SCAN-D4": -36.6, "LC-ωPBE-D3(BJ)": -29.8, "CCSD(T)": -34.1, "ωB97M-V in C-PCM": -44.6}, "energy_without_thermal_terms_by_ωB97M-V_kJ_per_mol": -18.7}, "other_saddles_or_held_points": {"about": "These are the structures' own B3LYP-D4 energies, with no thermal terms, above the reactants' complex. None is on the paths above.", "list": [{"between": ["intermediate 1", "an intermediate with the bond broken and a new group on the centre"], "is_a_saddle": true, "energy_kJ_per_mol": 125.7, "changing_bonds_ang": ["O–H 1.28", "O–H 1.15", "O–H 1.43", "O–H 1.05"]}, {"between": ["the reactants' complex", "an adduct"], "is_a_saddle": true, "energy_kJ_per_mol": 134.4, "changing_bonds_ang": ["Si–O 1.90", "O–H 1.16", "O–H 1.35", "O–H 1.10", "O–H 1.26"]}, {"between": ["intermediate 1", "an adduct"], "is_a_saddle": true, "energy_kJ_per_mol": 142.9, "changing_bonds_ang": ["Si–Ge 2.78"]}, {"between": ["the reactants' complex", "a side reaction's product"], "is_a_saddle": true, "energy_kJ_per_mol": 150.9, "changing_bonds_ang": ["Ge–Si 3.03", "O–H 1.07", "O–H 1.39"]}, {"between": ["the reactants' complex", "the products' complex"], "is_a_saddle": true, "energy_kJ_per_mol": 152.7, "changing_bonds_ang": ["Si–Ge 3.00", "Ge–H 2.52"]}, {"between": ["the reactants' complex", "an intermediate with the bond broken and a new group on the centre"], "is_a_saddle": true, "energy_kJ_per_mol": 153.1, "changing_bonds_ang": ["Si–Ge 3.04", "O–H 1.36", "O–H 1.09"]}]}, "starts_in_the_search": 8984, "doubts": ["Some of these results are doubtful; see the notes after them."], "series": ["Si–GeH₃, with H or GeH₃ on the centre, in which what changes is the number of GeH₃ groups on the centre", "Si–GeH₃, with OH or GeH₃ on the centre, in which what changes is the number of GeH₃ groups on the centre", "Si–GeH₃, with F or GeH₃ on the centre, in which what changes is the number of GeH₃ groups on the centre", "Si–GeH₃, with GeH₃ or OSiH₃ on the centre, in which what changes is the number of OSiH₃ groups on the centre", "Si(GeH₃)₃–GeH₃ with each etchant"], "structures_ang": {"the separate cluster": ["Ge 1.841 -1.456 0.457", "Si -0.002 -0.003 0.002", "Ge -2.052 -1.191 0.312", "Ge 0.139 0.776 -2.253", "Ge 0.071 1.870 1.486", "H 1.792 -1.970 1.913", "H 1.818 -2.680 -0.484", "H 3.182 -0.719 0.255", "H -2.167 -1.719 1.758", "H -2.137 -2.396 -0.649", "H -3.263 -0.273 0.038", "H 0.094 -0.407 -3.244", "H -1.035 1.722 -2.582", "H 1.457 1.546 -2.484", "H 1.375 2.672 1.290", "H -1.120 2.818 1.228", "H 0.008 1.409 2.958"], "the reactants' complex": ["Ge 3.123 2.099 0.470", "Si 2.800 -0.045 -0.543", "Ge 1.440 0.184 -2.498", "Ge 1.883 -1.621 1.015", "Ge 4.939 -0.870 -1.227", "O -4.279 0.624 0.894", "O -1.300 -0.224 2.824", "P -0.962 1.143 2.113", "O -2.312 1.933 1.935", "O 0.017 1.927 2.893", "O -0.405 0.812 0.678", "O -3.746 0.639 -1.855", "O -1.713 -0.877 -0.850", "O -2.884 -1.764 1.416", "H 3.523 1.951 1.954", "H 4.260 2.859 -0.251", "H 1.853 2.968 0.393", "H 0.742 -1.151 -2.843", "H 2.305 0.590 -3.712", "H 0.349 1.258 -2.314", "H 2.850 -2.821 1.155", "H 1.716 -0.996 2.413", "H 0.522 -2.178 0.555", "H 4.808 -2.248 -1.913", "H 5.617 0.094 -2.226", "H 5.883 -1.038 -0.016", "H -4.028 -0.296 1.122", "H -4.178 0.668 -0.084", "H -1.910 -0.858 2.327", "H -3.093 1.427 1.506", "H -3.497 1.488 -2.255", "H -2.409 -0.376 -1.342", "H -4.398 0.252 -2.462", "H -1.155 -1.309 -1.515", "H -0.912 0.162 0.097", "H -2.453 -1.702 0.530", "H -2.994 -2.705 1.618"], "held point 1": ["Ge 0.536 -3.868 -1.429", "Si 0.745 -1.725 -0.361", "Ge -0.300 -1.798 1.799", "Ge 0.196 0.054 -1.870", "Ge -3.073 -2.092 -1.106", "O -2.983 0.852 0.533", "O 3.267 2.725 2.098", "P 2.460 1.804 1.094", "O 1.226 1.205 1.673", "O 3.492 0.739 0.610", "O 2.219 2.759 -0.119", "O -0.100 4.015 -0.307", "O -1.075 2.265 1.416", "O 2.427 -1.495 -0.115", "H 1.769 -4.725 -1.051", "H 0.505 -3.747 -2.967", "H -0.724 -4.629 -0.977", "H 0.822 -1.867 2.865", "H -1.146 -3.081 1.944", "H -1.195 -0.595 2.134", "H -0.574 -0.493 -3.087", "H -0.621 1.189 -1.237", "H 1.525 0.652 -2.391", "H -4.543 -1.780 -1.664", "H -3.472 -3.484 -0.430", "H -2.547 -2.735 -2.468", "H -2.801 -0.021 0.085", "H -3.496 1.359 -0.116", "H 3.526 2.299 2.935", "H -0.193 1.760 1.542", "H -0.101 4.953 -0.055", "H -1.810 1.646 1.021", "H -0.448 3.983 -1.214", "H -0.856 2.977 0.745", "H 1.348 3.259 -0.162", "H 3.088 -0.146 0.305", "H 2.909 -2.213 0.326"], "intermediate 1": ["Ge -3.772 0.391 0.837", "Si -1.863 -0.927 0.240", "Ge -0.843 -1.885 2.188", "Ge -2.410 -2.614 -1.361", "Ge -0.271 3.122 0.609", "O -0.712 0.050 -0.540", "O 1.754 -0.865 -0.618", "P 2.731 0.176 0.046", "O 3.222 1.213 -0.911", "O 3.917 -0.651 0.612", "O 1.990 0.779 1.299", "O -0.199 0.907 -3.096", "O 3.298 -2.578 2.198", "O 1.594 2.520 -2.347", "H -3.456 1.349 2.002", "H -4.918 -0.545 1.275", "H -4.253 1.225 -0.368", "H 0.324 -2.817 1.792", "H -1.869 -2.725 2.977", "H -0.289 -0.790 3.121", "H -3.389 -3.632 -0.744", "H -3.068 -1.991 -2.610", "H -1.136 -3.363 -1.804", "H -1.779 3.571 0.422", "H 0.307 4.016 -0.593", "H 0.101 4.149 1.757", "H -0.521 0.934 -0.100", "H 1.222 1.403 1.089", "H 0.795 -0.564 -0.652", "H 2.275 1.988 -1.774", "H 3.675 -1.429 1.234", "H 0.157 0.177 -3.626", "H -0.499 0.500 -2.249", "H 2.328 -2.620 2.268", "H 3.559 -3.442 1.840", "H 1.125 3.125 -1.718", "H 0.872 1.843 -2.692"], "saddle 1": ["Ge 1.835 1.804 -1.641", "Si -0.232 2.185 -0.490", "Ge 0.190 3.211 1.633", "Ge -1.676 3.560 -1.814", "Ge -1.305 -0.459 2.637", "O -0.304 -3.640 1.103", "O -1.026 -3.409 -1.470", "P -0.551 -2.072 -2.165", "O -1.527 -0.935 -1.889", "O 0.883 -1.750 -1.845", "O -0.736 -2.526 -3.681", "O 2.270 -0.313 1.895", "O -1.025 0.714 -0.209", "O 1.868 -2.348 0.382", "H 1.604 1.207 -3.044", "H 2.760 0.855 -0.852", "H 2.565 3.155 -1.810", "H 0.770 4.618 1.375", "H -1.106 3.365 2.455", "H 1.211 2.416 2.469", "H -3.007 3.824 -1.078", "H -1.997 2.878 -3.161", "H -1.003 4.917 -2.107", "H 0.010 -0.439 3.530", "H -1.629 -2.009 2.808", "H -2.310 0.082 3.727", "H -0.264 -4.538 1.471", "H -0.834 -3.110 1.736", "H -0.796 -3.498 -0.501", "H -1.251 -0.074 -1.020", "H 2.311 0.507 1.376", "H 1.500 -2.053 -0.549", "H 1.483 -0.209 2.466", "H -1.148 0.286 0.833", "H -0.666 -1.801 -4.326", "H 2.017 -1.518 0.968", "H 1.115 -2.880 0.785"], "the products' complex": ["Ge 1.998 2.065 -0.613", "Si -0.048 2.428 0.585", "Ge 0.281 4.207 2.159", "Ge -1.814 2.984 -0.932", "Ge 0.665 -3.079 -3.690", "O -0.697 -2.803 2.441", "O -1.556 -2.817 -0.079", "P -1.892 -1.434 -0.766", "O -2.372 -0.465 0.380", "O -0.553 -0.853 -1.340", "O -2.921 -1.603 -1.814", "O 1.138 -0.782 2.305", "O -0.543 1.044 1.401", "O 1.665 -1.567 -0.253", "H 1.800 1.193 -1.870", "H 3.054 1.386 0.284", "H 2.564 3.430 -1.063", "H 0.700 5.501 1.428", "H -1.012 4.500 2.951", "H 1.390 3.853 3.175", "H -3.167 3.068 -0.194", "H -1.942 1.947 -2.066", "H -1.525 4.361 -1.565", "H 1.242 -4.039 -4.749", "H -0.648 -2.478 -4.216", "H 0.399 -3.858 -2.393", "H -1.435 -2.642 3.052", "H -0.348 -3.675 2.690", "H -1.218 -2.788 0.864", "H -1.654 0.114 0.802", "H 1.727 -0.671 3.066", "H 0.324 -1.131 -0.892", "H 0.532 -1.533 2.517", "H 0.141 0.440 1.806", "H 1.681 -1.955 -3.424", "H 2.399 -1.093 -0.671", "H 1.644 -1.255 0.683"]}, "notes_on_the_results": {"doubts": ["For the reactants' complex: Psi4's energy in water changes by 0.17 eV on another tiling of its cavity.", "The highest point of the climb is held point 1, and no saddle, so the barrier is only a rough one."]}, "run_times": ["search by a learned potential (OrbMol-v2) plus a model of solvation (37 atoms): 877 s on 32 vCPUs (AMD EPYC).", "convergence of saddles, with the descents to their ends, by B3LYP-D4 in C-PCM water, in PySCF, 10 runs (37 atoms): 1,889 to 7,136 s each on 16 vCPUs (AMD EPYC, Intel Xeon).", "relaxation of the lowest candidates by B3LYP-D4 in C-PCM water, in PySCF, 4 runs (37 atoms): 505 to 4,061 s each on 16 vCPUs (AMD EPYC).", "vibrations by B3LYP-D4 in C-PCM water, in PySCF, 10 runs (37 atoms): 1,337 to 2,493 s each on 32 vCPUs (AMD EPYC, Intel Xeon).", "def2-TZVPD single points in PySCF, in four functionals in SMD water, and in ωB97M-V also in C-PCM and a vacuum, 12 runs (37 atoms): 889 to 2,408 s each on 16 vCPUs (AMD EPYC, Intel Xeon).", "search by a learned potential (OrbMol-v2) plus a model of solvation, 3 runs (15 to 20 atoms): 23 to 636 s each on 16 vCPUs (AMD EPYC, Intel Xeon).", "relaxation of the lowest candidates by B3LYP-D4 in C-PCM water, in PySCF, 3 runs (15 to 20 atoms): 36 to 182 s each on 8 vCPUs (AMD EPYC, Intel Xeon).", "vibrations by B3LYP-D4 in C-PCM water, in PySCF, 3 runs (15 to 20 atoms): 199 to 343 s each on 16 vCPUs (AMD EPYC, Intel Xeon).", "search by a learned potential (OrbMol-v2) plus a model of solvation, 2 runs (3 to 5 atoms): 10 to 15 s each on 4 vCPUs (AMD EPYC).", "relaxation of the lowest candidates by B3LYP-D4 in C-PCM water, in PySCF, 2 runs (3 to 5 atoms): 17 to 34 s each on 4 vCPUs (AMD EPYC).", "vibrations by B3LYP-D4 in C-PCM water, in PySCF, 2 runs (3 to 5 atoms): 7 to 17 s each on 4 vCPUs (AMD EPYC).", "ωB97M-V/def2-QZVPPD single point in SMD water, in PySCF, 5 runs (37 atoms): 451 to 623 s each on 60 vCPUs (Intel Xeon).", "def2-TZVPD single points in PySCF, in four functionals in SMD water, and in ωB97M-V also in C-PCM and a vacuum, 5 runs (3 to 20 atoms): 18 to 464 s each on 4 vCPUs (AMD EPYC, Intel Xeon).", "ωB97M-V/def2-QZVPPD single point in SMD water, in PySCF, 2 runs (17 to 20 atoms): 187 to 275 s each on 8 vCPUs (AMD EPYC)."]}